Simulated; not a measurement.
{"formula": "Ni6Pd5Pt", "space_group": "Immm", "property": "plasma frequency and Fermi velocity", "method": {"name": "r²SCAN", "program": "The DFT code and BoltzTraP2 26.3.1", "known_error": "In our tests on 28 metals, its plasma frequencies missed the measured ones by 13% in the median and were mostly too high, most of all in the magnets Fe and FeSn, at 1.7 and 2.6 times the measured."}, "notes": ["BoltzTraP2 interpolated the bands from 12423 irreducible k-points. The sums over the Fermi surface are at 300 K, without spin–orbit coupling. The plasma frequency is Drude's, unscreened. All electrons are taken to have one mean free path λ, which isn't calculated. Correlations that make electrons heavier are left out.", "These are the figures of the magnetic order that is given, and can change much with that order.", "The remaining notes are on the crystal's structure and ground state.", "r²SCAN can give a metal moments that are too large, or that the real one lacks, and can choose the wrong order."], "values": {"plasma_frequency_eV": 6.02, "rms_fermi_velocity_1e5_m_per_s": 3.84, "resistivity_times_mean_free_path_1e-16_ohm_m2": 6.85, "lowest_plasma_frequency_eV": 5.86, "highest_plasma_frequency_eV": 6.13, "resistivity_times_mean_free_path_along_best_axis_1e-16_ohm_m2": 6.66, "resistivity_times_mean_free_path_along_worst_axis_1e-16_ohm_m2": 7.2, "spin_polarisation_of_current_percent": 24}, "structure": {"cell": {"a": 3.81, "b": 7.136, "c": 11.423}, "sites": [["Ni", "4g", 0, 0.251, 0], ["Ni", "8l", 0, 0.2495, 0.3339], ["Pd", "2b", 0, 0.5, 0.5], ["Pd", "4i", 0, 0, 0.166], ["Pd", "4j", 0.5, 0, 0.3325], ["Pt", "2c", 0.5, 0.5, 0]], "relaxed_in": "r²SCAN", "starting_structure": "a calculated one from the Alexandria database"}, "ground_state": {"method": "r²SCAN", "program": "dft", "energy_above_hull_meV_per_atom": 48, "magnetic_order": "ferromagnetic"}, "notes_on_the_results": {"notes": ["The plasma frequency is 6.13 eV along c, 6.06 along a and 5.86 along b, with a root mean square of 6.02.", "The resistivity times λ is 6.66 × 10⁻¹⁶ Ω m² along c, 6.71 along a and 7.20 along b, with a harmonic mean of 6.85.", "The mean plasma frequency is 4.73 eV for the majority spin and 3.72 eV for the minority spin, which add in squares. In these sums the two spins have 0.14 and 1.08 states per eV and atom, with root-mean-square velocities of 9.05 and 2.52 × 10⁵ m/s. With one relaxation time, the current's spin polarisation is 24%, in favour of the majority spin."]}, "run_times": {"this_property": ["r²SCAN single point with band energies, 65 runs (12 atoms, 540 k-points, spin-polarised): from 33 s to 2.6 min (both of those: bands at 327 k-points) on 16 vCPUs, summing to 95 min.", "BoltzTraP2, band interpolation and Boltzmann transport, 4 runs (12 atoms): from 29 s (22 bands, 98 irreducible k-points) to 55 s (25 bands, 1,513 irreducible k-points) on 4 vCPUs (AMD EPYC), summing to 2.7 min.", "BoltzTraP2, band interpolation and Boltzmann transport, 2 runs (12 atoms, 25 bands): 2.3 min (4,246 irreducible k-points) and 10 min (12,423 irreducible k-points) on 32 vCPUs (AMD EPYC).", "Together these used 32 vCPU-hours."]}}